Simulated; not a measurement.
{"formula": "C20H14BN", "space_group": "P2_1", "property": "band gap", "method": {"name": "HSE06, without phonons or spin–orbit coupling, but for the values that name the coupling", "program": "dft", "known_error": ""}, "notes": ["HSE06's band edges were sought on its k-mesh, at points where the ground state's bands lie at or near their edges, and where its own levels pointed to a narrower gap. So a place that symmetry doesn't fix is usually taken from those bands, and is only rough.", "Coordinates of k are in the reciprocal axes of the conventional cell."], "structure": {"cell": {"a": 8.046, "b": 6.235, "c": 13.313, "beta": 94.58}, "sites": [["C", "2a", 0.031, 0.0035, 0.2651], ["C", "2a", 0.0402, 0.1247, 0.6377], ["C", "2a", 0.0653, 0.772, 0.4112], ["C", "2a", 0.0766, 0.3548, 0.7858], ["C", "2a", 0.1005, 0.9626, 0.3618], ["C", "2a", 0.1146, 0.5759, 0.9349], ["C", "2a", 0.1125, 0.1609, 0.7357], ["C", "2a", 0.1657, 0.6122, 0.0324], ["C", "2a", 0.2201, 0.0016, 0.7831], ["C", "2a", 0.2564, 0.4589, 0.0953], ["C", "2a", 0.2887, 0.0245, 0.8788], ["C", "2a", 0.2998, 0.5, 0.1964], ["C", "2a", 0.3025, 0.261, 0.0502], ["C", "2a", 0.3915, 0.3499, 0.2566], ["C", "2a", 0.3915, 0.1117, 0.1103], ["C", "2a", 0.414, 0.5499, 0.628], ["C", "2a", 0.4387, 0.1508, 0.2129], ["C", "2a", 0.4436, 0.3917, 0.3588], ["C", "2a", 0.4602, 0.7467, 0.5852], ["C", "2a", 0.4652, 0.5026, 0.7263], ["H", "2a", 0.0479, 0.7, 0.8923], ["H", "2a", 0.0649, 0.1519, 0.23], ["H", "2a", 0.0685, -0.0253, 0.6015], ["H", "2a", 0.1208, 0.7382, 0.4864], ["H", "2a", 0.1377, 0.7672, 0.0635], ["H", "2a", 0.1848, 0.0801, 0.3982], ["H", "2a", 0.2429, 0.8602, 0.7383], ["H", "2a", 0.2645, 0.651, 0.2296], ["H", "2a", 0.3368, 0.4368, 0.5832], ["H", "2a", 0.3685, 0.8974, 0.9104], ["H", "2a", 0.408, 0.5431, 0.391], ["H", "2a", 0.4287, 0.9603, 0.0782], ["H", "2a", 0.419, 0.7848, 0.5077], ["H", "2a", 0.4312, 0.3513, 0.7595], ["B", "2a", 0.2479, 0.2219, 0.9381], ["N", "2a", 0.1467, 0.3867, 0.8847]], "relaxed_in": "r²SCAN+rVV10", "starting_structure": "a measured one from the Crystallography Open Database"}, "values": {"band_gap_eV": 2.85, "gap_type": "indirect", "valence_top_at": "zone-boundary point k = (0.5, 0, −0.5)", "conduction_bottom_at": "zone-boundary point k = (0, 0, 0.5)", "least_direct_gap_eV": 2.93, "least_direct_gap_at": "near k = (0.27, 0, −0.4)", "band_gap_with_spin_orbit_eV": 2.85}, "ground_state": {"method": "r²SCAN+rVV10", "program": "dft", "energy_above_hull_meV_per_atom": 192, "band_gap_eV": 2.26, "magnetic_order": "none"}, "notes_on_the_results": {"notes": ["Spin–orbit coupling doesn't change the gap in r²SCAN on this structure, and so is taken not to change HSE06's.", "The remaining notes are on the crystal's structure and ground state.", "Its volume ends 5% smaller than in the measured structure from which it began. The calculation leaves out thermal and zero-point expansion."]}, "run_times": {"this_property": ["HSE06 single point with band energies (72 atoms, 18 k-points, bands at 7 k-points): 33 s on 32 vCPUs (AMD EPYC).", "r²SCAN single point, 2 runs (72 atoms): 20 s (18 k-points) and 20 s (60 k-points) on 16 vCPUs.", "r²SCAN single point with band energies, 3 runs (72 atoms, 18 k-points): from 17 s (bands at 11 k-points) to 27 s (bands at 33 k-points) on 16 vCPUs (AMD EPYC), summing to 68 s.", "r²SCAN+SOC single point with band energies (72 atoms, 18 k-points, with a search for the band edges over many further k-points): 2.3 min on 16 vCPUs (AMD EPYC).", "Together these used 84 vCPU-minutes.", "Of these, the runs added for a study of the band edges with spin–orbit coupling (methods run: r²SCAN, r²SCAN+SOC) used 66 vCPU-minutes.", "A calculation may also rest on runs that weren't added for it."]}}